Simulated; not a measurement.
{"formula": "CrNbSe4", "space_group": "P2/m", "property": "orbital make-up of the electronic states", "method": {"name": "r²SCAN+rVV10, with Löwdin's projections of the states", "program": "our DFT code", "known_error": "In our tests on 61 crystals, our DFT code and VASP agreed within 0.05 eV on a centre and 1 point on a share nine times in ten, but another choice of orbitals often changes a share by 10 to 60% of itself, and typically moves a centre by 0.1 eV, or by 0.3 for an early metal's d and 0.7 for a metal's p."}, "notes": ["Our DFT code projects the states on free atoms' orbitals, made orthogonal by Löwdin's method, and our own script averages over energy, so counts and shares are approximate.", "A shell's centre is the mean energy of the middle 80% of its filled states, over all its element's atoms, and its marks are the means around their 10% and 90% points. Its count includes its share of the bonds, so a formally empty shell has one too.", "Energies are from the Fermi level, and states are counted down to −17 eV. A shell may have gaps between its marks, so its centre is a mean and needn't be a level. Weight in a distant band can pull a mark far out, and the centre too.", "Densities of states are of both spins, and are converged to about 5%, except beside narrow peaks and in dips. Those at the Fermi level are averaged over about 0.1 eV, so beside a steep edge they take in its tail.", "The rest of the states lies in shells that aren't named, such as most elements' outer s, or in no orbital, as between the atoms. Most metals' empty p shells aren't projected on, so their neighbours' counts and shares take in part of that weight.", "These states are calculated without spin–orbit coupling, which would split Se 4p.", "The remaining notes are on the crystal's structure and ground state.", "Without a U, r²SCAN+rVV10 can turn an insulating sulfide or selenide with moments into a metal, as r²SCAN did GaV₄S₈ in our tests, though most such metals had no gap in HSE06 either.", "r²SCAN+rVV10 can give a metal moments that are too large, or that the real one lacks, and can choose the wrong order."], "structure": {"cell": {"a": 6.049, "b": 3.497, "c": 6.617, "beta": 106.63}, "sites": [["Cr", "1a", 0, 0, 0], ["Nb", "1e", 0.5, 0.5, 0], ["Se", "2m", 0.2455, 0, 0.7496], ["Se", "2n", 0.2372, 0.5, 0.2433]], "relaxed_in": "r²SCAN+rVV10", "starting_structure": "a calculated one from the Alexandria database"}, "values": {"filled_shells": {"Cr 3d": {"electrons_per_atom": 4.8, "centre_eV": -2.32, "lower_mark_eV": -5.0, "upper_mark_eV": -0.9}, "Nb 4d": {"electrons_per_atom": 3.9, "centre_eV": null, "lower_mark_eV": null, "upper_mark_eV": -1.1}, "Se 4p": {"electrons_per_atom": 4.4, "centre_eV": -2.98, "lower_mark_eV": -4.9, "upper_mark_eV": -1.0}}, "states_at_the_fermi_level_per_eV_per_atom": 0.14, "mean_states_per_eV_per_atom_in_ranges_from_the_fermi_level": {"−1.5 to 0 eV": 0.59, "−0.3 to 0 eV": 0.18, "0 to 0.3 eV": 0.13, "0 to 1.5 eV": 0.5}, "shares_at_the_fermi_level_percent": {"Se 4p": 55, "Nb 4d": 32, "Cr 3d": 9, "the rest": 3}, "states_at_the_fermi_level_per_eV_per_atom_of_its_element": {"Cr 3d": 0.073, "Nb 4d": 0.26, "Se 4p": 0.11}}, "ground_state": {"method": "r²SCAN+rVV10", "program": "our DFT code", "energy_above_hull_meV_per_atom": 34, "magnetic_order": "antiferromagnetic"}, "notes_on_the_results": {"notes": ["Part of Nb 4d lies far down, among the s bands, which pull its lower mark down to −8.9 eV, and can pull its centre too, which comes out at −3.43 eV, so neither is given as a value.", "Within 1.5 eV of the Fermi level the density of states, per eV and atom and averaged over about 0.1 eV, is highest (1.00) at −1.30 eV. Within 1.5 eV of the Fermi level it is lowest (0.13) at +0.10 eV."]}, "run_times": {"this_property": ["Our DFT code, r²SCAN+rVV10 single point with density of states (12 atoms, 180 k-points, 1,320-point k-mesh for the density of states, spin-polarised): 80 s on 16 vCPUs (AMD EPYC)."]}}